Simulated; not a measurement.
{"formula": "C18H32CdN6O8", "space_group": "C2", "property": "band gap", "method": {"name": "HSE06, without phonons or spin–orbit coupling, but for the values that name the coupling", "program": "dft"}, "notes": ["Coordinates of k are in the reciprocal axes of the conventional cell."], "structure": {"cell": {"a": 25.665, "b": 5.437, "c": 8.975, "beta": 107.25}, "sites": [["N", "4c", 0.045, 0, 0.9346], ["N", "4c", 0.1371, 0.5569, 0.5467], ["N", "4c", 0.154, 0.3014, 0.8255], ["H", "4c", 0.012, 0.1436, 0.6432], ["H", "4c", 0.0151, 0.8777, 0.8812], ["H", "4c", 0.0304, 0.8294, 0.6422], ["H", "4c", 0.0703, 0.0578, 0.5866], ["H", "4c", 0.0651, 0.9175, 0.0374], ["H", "4c", 0.0997, 0.854, 0.4088], ["H", "4c", 0.1123, 0.8956, 0.8612], ["H", "4c", 0.1278, 0.3761, 0.5488], ["H", "4c", 0.1485, 0.8117, 0.2111], ["H", "4c", 0.1674, 0.145, 0.7849], ["H", "4c", 0.1758, 0.6468, 0.9156], ["H", "4c", 0.1829, 0.5463, 0.307], ["H", "4c", 0.1952, 0.8384, 0.4007], ["H", "4c", 0.2334, 0.1347, 0.1544], ["H", "4c", 0.239, 0.9252, 0.0092], ["H", "4c", 0.2519, 0.3212, 0.7971], ["Cd", "2a", 0, 0.3339, 0], ["C", "4c", 0.0464, 0.0164, 0.6657], ["C", "4c", 0.0748, 0.5134, 0.2862], ["C", "4c", 0.0804, 0.0358, 0.8362], ["C", "4c", 0.1071, 0.2887, 0.8637], ["C", "4c", 0.1179, 0.6769, 0.3955], ["C", "4c", 0.1643, 0.7208, 0.3239], ["C", "4c", 0.1661, 0.6733, 0.6749], ["C", "4c", 0.1838, 0.5267, 0.8273], ["C", "4c", 0.2448, 0.4735, 0.8679], ["O", "4c", 0.0428, 0.6245, 0.1697], ["O", "4c", 0.0747, 0.2885, 0.3106], ["O", "4c", 0.0864, 0.4652, 0.9113], ["O", "4c", 0.1802, 0.8916, 0.6753]], "relaxed_in": "r²SCAN+rVV10", "starting_structure": "a measured one from the Crystallography Open Database"}, "values": {"band_gap_eV": 6.28, "gap_type": "direct", "valence_top_at": "zone-boundary point k = (1, 0, −0.5)", "conduction_bottom_at": "zone-boundary point k = (1, 0, −0.5)", "least_direct_gap_eV": 6.28, "band_gap_with_spin_orbit_eV": 6.27}, "ground_state": {"method": "r²SCAN+rVV10", "program": "dft", "energy_above_hull_meV_per_atom": 110, "band_gap_eV": 5.09, "magnetic_order": "none"}, "notes_on_the_results": {"notes": ["The gap with spin–orbit coupling is HSE06's, less the 0.01 eV that the coupling takes from the gap in r²SCAN on this structure."], "on_the_method": {"known_error": "In our tests on 19 crystals other than halides to which it gave over 6 eV, HSE06 missed the measured gap, mostly an edge of absorption, by 0.65 eV on average, and was usually too narrow."}}, "run_times": {"this_property": ["HSE06 single point with band energies (65 atoms, 15 k-points, bands at 8 k-points): 2.2 min on 16 vCPUs (AMD EPYC).", "r²SCAN single point, 2 runs (65 atoms): 12 s (15 k-points) and 27 s (80 k-points) on 16 vCPUs (AMD EPYC).", "r²SCAN single point with band energies, 3 runs (65 atoms, 15 k-points): from 21 s (bands at 25 k-points) to 44 s (bands at 44 k-points) on 16 vCPUs (AMD EPYC), summing to 95 s.", "r²SCAN+SOC single point with band energies (65 atoms, 15 k-points, with a search for the band edges over many further k-points): 2.2 min on 16 vCPUs (AMD EPYC).", "Together these used 1.8 vCPU-hours.", "Of these, the runs added for a study of the band edges with spin–orbit coupling (methods run: r²SCAN, r²SCAN+SOC) used 71 vCPU-minutes.", "A calculation may also rest on runs that weren't added for it."]}}